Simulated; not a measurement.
{"formula": "ZrMnSi", "space_group": "Pnma", "property": "electric field gradients and quadrupole couplings", "method": {"name": "r²SCAN", "program": "dft", "known_error": "In our tests on 74 crystals, none a known magnet or with a U, 83 quadrupole couplings lay typically 10% from the measured ones, but small ones can be far off, and in four salts with nearly degenerate d orbitals Fe's Mössbauer splittings were mostly 1.6 to 3 times too large."}, "notes": ["The gradients are for atoms at rest. Vzz is the tensor's principal value of largest size. A coupling is the size of eQVzz/h, for the isotope's tabulated quadrupole moment Q (Stone, IAEA, INDC(NDS)-0833, 2021).", "The gradients are those of the magnetic state, whose order, uneven filling of the orbitals or slight distortion can give a site a gradient or an asymmetry that the structure's symmetry forbids. Where it makes a site's atoms differ, the largest is given. An NQR line leaves out the hyperfine field of that order, which would split it.", "The remaining notes are on the crystal's structure and ground state.", "r²SCAN can give a metal moments that are too large, or that the real one lacks, and can choose the wrong order.", "r²SCAN's large moments on Mn made several metals' volumes over 5% too large in our tests."], "caution": "Some of these results are doubtful; see the notes after them.", "structure": {"cell": {"a": 6.555, "b": 3.859, "c": 7.702}, "sites": [["Zr", "4c", 0.0228, 0.25, 0.1773], ["Mn", "4c", 0.1458, 0.25, 0.5613], ["Si", "4c", 0.2712, 0.25, 0.8741]], "relaxed_in": "r²SCAN", "starting_structure": "a calculated one from the Materials Project"}, "values": {"sites": {"Zr": {"Vzz_1e21_V_per_m2": 2.45, "asymmetry": 0.44, "isotope": "91Zr", "quadrupole_coupling_size_MHz": 10.4, "highest_NQR_line_MHz": 3.01}, "Mn": {"Vzz_1e21_V_per_m2": 1.66, "asymmetry": 0.88, "Vzz_axis": "at 81° to its shortest bond (to Si)", "isotope": "55Mn", "quadrupole_coupling_size_MHz": 13.3, "highest_NQR_line_MHz": 3.58}, "Si": {"Vzz_1e21_V_per_m2": 1.35, "asymmetry": 0.42}}}, "ground_state": {"method": "r²SCAN", "program": "dft", "energy_above_hull_meV_per_atom": 0, "magnetic_order": "antiferromagnetic"}, "notes_on_the_results": {"notes": ["By Löwdin's projections, Mn's d orbitals hold 5.66 electrons, and dxy + dx²−y² − (dxz + dyz)/2 − dz² is +0.10, with z along the axis of Vzz. These counts move charge from anions to cations, so they compare only between sites with like neighbours, and to about 0.03 electron. A positive imbalance makes Vzz more positive, but uneven p orbitals, which aren't counted, often outweigh it.", "At Zr and Si, a coarser mesh of k-points may change the gradient by up to a quarter, or by 0.04 × 10²¹ V/m² where it is small.", "Where the asymmetry is near 1, Vzz's sign and axis say little.", "The remaining notes are on the crystal's structure and ground state.", "Only estimates put some other structures of this formula higher, so one may still be lower. They rest partly on a stored DFT result in the DFT code's r²SCAN+rVV10, shifted by a fit to the scale of the DFT code's r²SCAN, and partly on a structure that a learned potential relaxed, and DFT didn't."]}, "run_times": {"this_property": ["r²SCAN single point with electric field gradients, 2 runs (12 atoms, spin-polarised): 29 s (480 k-points) and 61 s (924 k-points) on 16 vCPUs (AMD EPYC).", "r²SCAN single point (12 atoms, 480 k-points, spin-polarised): 36 s on 16 vCPUs (AMD EPYC).", "Together these used 34 vCPU-minutes."]}}